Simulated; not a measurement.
{"formula": "Yb2FeAl3", "space_group": "R-3m", "property": "Mössbauer parameters", "of": {"nucleus": "57Fe"}, "method": {"name": "r²SCAN", "program": "dft", "known_error": ""}, "notes": ["The parameters are for atoms at rest. Velocities are for the γ ray of 14.41 keV. The splitting has the sign of eQVzz, for the excited level's tabulated quadrupole moment Q of +160 mb (Stone, IAEA, INDC(NDS)-0833, 2021).", "The isomer shift is against α-iron, at room temperature, from the density at the nucleus by a straight line that is fitted to the measured shifts of 37 sites. A negative field opposes the moment. The field's orbital and dipolar parts are left out. It isn't given as a value for a metal that is under two thirds Fe or has a platinum metal, since in our tests it was 8 to 20 T too small in FeNi, FePt and FeRh, so a small one can even have the wrong sign.", "Spin–orbit coupling is left out, which can move the gradients at and beside Yb. In our tests it moved some heavy elements' by next to nothing, and Bi's in Bi₂Se₃ by over half.", "The gradients are those of the magnetic state, whose order, uneven filling of the orbitals or slight distortion can give a site a gradient or an asymmetry that the structure's symmetry forbids.", "The remaining notes are on the crystal's structure and ground state.", "r²SCAN binds trivalent Yb too weakly, by about 0.6 eV for each Yb atom beyond its usual error, and divalent YbCl₂ by 0.4, in our tests against measurement. It also puts Yb's filled 4f levels too high, which narrows the gap of a compound of divalent Yb or closes it. r²SCAN puts the magnetic metals Cr, Fe and Co too low in energy beside many of their compounds, so one that has been made can seem unstable, most of all where that element is among its competing phases.", "r²SCAN can give a metal moments that are too large, or that the real one lacks, and can choose the wrong order."], "caution": "The crystal's structure or ground state is in some doubt; see the notes after the results.", "structure": {"cell": {"a": 5.526, "c": 12.956}, "sites": [["Yb", "6c", 0, 0, 0.3756], ["Fe", "3a", 0, 0, 0], ["Al", "9d", 0.5, 0, 0.5]], "relaxed_in": "r²SCAN", "starting_structure": "a guess, made by putting other elements into another crystal's structure, and relaxing or resizing it with learned potentials"}, "values": {"sites": {"Fe": {"isomer_shift_mm_per_s": 0.17, "quadrupole_splitting_mm_per_s": -0.18, "Vzz_1e21_V_per_m2": -1.08, "asymmetry": 0, "Vzz_axis": "along c", "contact_hyperfine_field_T": null, "spin_moment_in_atomic_sphere_μB": 2.85}}}, "ground_state": {"method": "r²SCAN", "program": "dft", "energy_above_hull_meV_per_atom": 9, "magnetic_order": "ferromagnetic"}, "notes_on_the_results": {"notes": ["At Fe the calculation gives a contact hyperfine field of +8.0 T.", "By Löwdin's projections, Fe's d orbitals hold 6.62 electrons, and dxy + dx²−y² − (dxz + dyz)/2 − dz² is −0.10, with z along the axis of Vzz. These counts move charge from anions to cations, so they compare only between sites with like neighbours, and to about 0.03 electron. A positive imbalance makes Vzz more positive, but uneven p orbitals, which aren't counted, often outweigh it.", "The remaining notes are on the crystal's structure and ground state.", "Another structure of this formula, one built by analogy with a form of Tm₂FeAl₃, in space group P6_3/mmc, lies 8 meV per atom below the crystal.", "Spin–orbit coupling takes the ground state's density of states at the Fermi level from 0.77 to 1.52 per eV per atom. So large a change may come from a sharp peak, and is then unreliable."]}, "run_times": {"this_property": ["r²SCAN single point with electric field gradients, 2 runs (6 atoms, spin-polarised): 36 s (15×15×15 k-mesh) and 39 s (12×12×12 k-mesh) on 16 vCPUs.", "r²SCAN single point (6 atoms, 1,024 k-points, spin-polarised): 41 s on 4 vCPUs (AMD EPYC).", "Together these used 23 vCPU-minutes."]}}